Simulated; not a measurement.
{"formula": "MnSi", "space_group": "P2_13", "property": "relaxed structure and ground state", "method": {"name": "PBE", "program": "VASP 6.6.1", "in_general": "The crystal is relaxed with density functional theory in VASP, a plane-wave PAW code, using PBE, a GGA functional, with spin. DFT starts from a learned potential's guess (PET-MAD or PET-OMat) where that lies near the starting structure, and from the starting structure too where the guess goes far. A few collinear magnetic orders are tried wherever a moment survives, and the relaxation keeps the starting symmetry unless such an order lowers it. All this is at 0 K, for perfectly ordered crystals, without zero-point energy, spin–orbit coupling, a Hubbard U or long-range dispersion forces. VASP gives the energies, forces and stresses, and our own optimiser moves the atoms and the cell, with the stress corrected for the finite cutoff."}, "values": {"volume_Å3_per_atom": 11.54, "density_g_per_cm3": 5.97, "formation_energy_eV_per_atom": -0.45, "band_gap_eV": 0.0, "magnetic_order": "ferromagnetic", "net_spin_moment_μB_per_formula_unit": 0.98, "largest_atomic_spin_moment_μB": 0.99}, "structure": {"cell": {"a": 4.519}, "sites": [["Mn", "4a", 0.1136, 0.1136, 0.1136], ["Si", "4a", 0.4048, 0.4048, 0.4048]], "relaxed_in": "PBE", "starting_structure": "a measured one from the Crystallography Open Database", "before_relaxation": {"space_group": "P2_13", "cell": {"a": 4.556}, "sites": [["Mn", "4a", 0.1119, 0.1119, 0.1119], ["Si", "4a", 0.4038, 0.4038, 0.4038]]}}, "measured": ["Measured at an unlisted temperature: a = 4.556 Å (Jørgensen and Rasmussen, Powder Diffraction, 1991; COD 9013972). The relaxed volume is 2.4% smaller. In the measured cell, the relaxed fractional coordinates put every atom within 0.02 Å of its measured place."], "notes_on_the_results": {"notes": ["Relaxed MnSi: space group P2_13, 8 atoms in the primitive cell, 11.54 Å³ per atom, 5.97 g/cm³", "Neighbours: Mn has 7 Si (1 at 2.28, 3 at 2.37 and 3 at 2.53 Å) and 6 Mn at 2.77 Å. Si has 7 Mn (1 at 2.28, 3 at 2.37 and 3 at 2.53 Å). The shortest Si–Si distance is 2.79 Å.", "Formation energy: −0.450 eV per atom, from α-Mn (space group I-43m, taken as ferrimagnetic, unlike the real metal) and Si (space group Fd-3m).", "Magnetism: ferromagnetic, with a net moment of 0.98 μB per formula unit (μ₀M = 0.496 T). The moments within atomic spheres, whose radii are about 0.4 of each atom's shortest bond and so grow with it, are Mn 0.99, Si −0.04 μB.", "This is the lowest state found from 14 collinear starts. On the structure relaxed from parallel spins, rougher runs with fewer k-points give the states these energies in meV per Mn, by the share of Mn–Mn pairs that are opposed: parallel, 0; 1/3 at 2.77 Å, 2/3 at 4.12 Å and 2/3 at 4.34 Å, +30; 1/3 at 2.77 Å, 1/3 at 4.12 Å and 2/3 at 4.34 Å (0.5 to 1.1 μB on Mn), +32; 1/3 at 2.77 Å, 2/3 at 4.12 Å and 1/3 at 4.34 Å, +34. With each relaxed and with the full k-points, the best other state lies 27 meV per Mn higher. The list leaves out further states, from +36 up.", "Band gap (PBE): none, so it is a metal. The density of states at the Fermi level, averaged over about 0.1 eV, is 0.55 per eV per atom. Its spin polarisation is 66%, in favour of the minority spin. It is on the verge of being a half-metal, and isn't counted as one: the majority spin has a gap of 0.28 eV, with the Fermi level within 0.05 eV of its lower edge."]}, "run_times": {"this_calculation": ["VASP, PBE single point, 11 runs (8 atoms): from 14 s (250 k-points, light settings) to 71 s (256 k-points, spin-polarised, light settings) on 16 vCPUs, summing to 7.8 min.", "VASP, PBE single point, 13 runs (16 atoms, spin-polarised): from 1.9 min (5×5×5 k-mesh, light settings) to 4.9 min (128 k-points, light settings) on 32 vCPUs, summing to 37 min.", "The learned potential PET-OMat, finite-difference Hessian to precondition DFT's relaxation, 6 runs: from 10 s (8 atoms) to 16 s (16 atoms) on 4 vCPUs, summing to 79 s.", "VASP, PBE relaxation, 2 runs (8 atoms, 250 k-points, spin-polarised): 87 s (3 steps) and 4.6 min (5 steps) on 16 vCPUs (AMD EPYC).", "VASP, PBE relaxation, 4 runs (16 atoms, spin-polarised): from 3.2 min (5×5×5 k-mesh, 3 steps) to 6.6 min (120 k-points, 3 steps) on 32 vCPUs, summing to 22 min.", "VASP, PBE single point with band energies (8 atoms, 686 k-points, bands at 151 k-points, spin-polarised): 1.9 min on 16 vCPUs (AMD EPYC).", "Together these used 36 vCPU-hours."]}}